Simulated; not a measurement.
{"material": "amorphous SiO₂/largely crystalline HfO₂ with an oxide layer of 50% P and 50% Yb, at 3.6×10¹⁴ cations/cm²", "family": "thinner and thicker dipole layers between amorphous silica and largely crystalline hafnia", "design": {"dopant": "P", "codopant": "Yb", "share": 50, "cations": 4}, "added_cations_1e14_per_cm2": {"P": 1.81, "Yb": 1.81}, "method": "Learned potentials made this structure. NEP89 quenched the two films, and PET-MAD relaxed them, and then, with every mass set to 25 u, melted the middle of the stack at 5000 K, held it at 3200 K for 4.5 ps, cooled it to 1400 K in 9 ps and then to 100 K, and relaxed it. r²SCAN in VASP at 420 eV (PAW, Γ point, dipole correction) then relaxed it for up to 12 steps, towards 0.12 eV/Å. Atoms tagged 0 stayed where the potentials put them, and those tagged 2 moved as one body. A threshold shift is the vacuum step of a blank, which is the same stack with a layer of HfO₂, less this stack's. The learned potential is poor for open 4f shells, so it melted Lu in place of Yb, and only the DFT relaxation tells the two apart. There Yb is trivalent, with its 4f electrons held in the core, so their levels are left out of the gap. In trials with P alone, at eight cations a cell, no chain of bonds joined the silica to the hafnia in 3 of 16 cells. The shift of such a cell is that of two separate faces with the oxide between them, and not of a bonded gate stack. Our DFT code has no PAW file of Eu, Gd or Yb with 4f in the core, so VASP calculated these cells. The undoped ones are our DFT code's. The blank's layer has as many cations as this one. What HSE06 adds to the blank is taken from a blank with eight. No cell was tested for whether bonds still join the silica to the hafnia.", "check_against_measurements": "At this dose the method failed its check. With La, Al and Y, mean shifts from the blank were 0.165 V off, where predicting no shift gives 0.166, though the three came out in the measured order. From the stack with no layer, which wasn't the check's zero, they were 0.05 V off. The measured values were interpolated or scaled from other doses, and the other elements and quantities are unchecked at this one. No measured shift was compared for P. No measured shift was compared for Yb.", "limits": "There is no silicon channel, gate metal or fixed charge, and the layer was put at the interface by hand. The potentials have no explicit long-range electrostatics. PET-MAD's energies favour large dipoles more than r²SCAN's do, so it probably exaggerates differences between layers. The slab's free faces can set its gap. The melt's height is fixed by an assumed volume for each oxide, which the added thickness mostly repeats.", "note": "This is one small glass. Its step scatters from glass to glass by 0.6 to 1.2 V, depending on the layer, so only the mean of many is a prediction. A state's shares are of its weight inside VASP's PAW spheres, and another division would give other shares.", "zero_of_the_shifts": "The blank only adds HfO₂ to HfO₂, which should shift nothing, yet its vacuum step lies 0.21 ± 0.05 V from that of the stack with no layer, for an unknown cause. So the zero of these shifts is unsure by about that much, and those from the blank were mostly more negative than the measured ones. This layer's mean shift is negative from the blank and positive from the stack with no layer, so the calculation doesn't show which way it moves a threshold.", "threshold_shift_of_all_cells_V": {"mean": -0.205, "standard_error": 0.078, "cells": 126, "mean_from_the_stack_with_no_layer": 0.014}, "r2SCAN": {"vacuum_step_hafnia_less_silica_eV": -1.559, "slab_gap_eV": 4.223, "highest_filled_state_shares": {"Si": 0.0, "O": 0.93, "Hf": 0.05, "P": 0.0, "Yb": 0.01}, "lowest_empty_state_shares": {"Si": 0.0, "O": 0.14, "Hf": 0.86, "P": 0.0, "Yb": 0.0}, "threshold_shift_V": 0.378, "largest_force_left_eV_per_angstrom": 0.335, "dopants": {"P": {"effective_coordination_number": 3.96, "oxygen_bond_angstrom": 1.536, "share_of_its_oxygens_on_Si": 0.12, "share_of_its_oxygens_on_Hf": 0.75}, "Yb": {"effective_coordination_number": 4.63, "oxygen_bond_angstrom": 2.156, "share_of_its_oxygens_on_Si": 0.4, "share_of_its_oxygens_on_Hf": 0.6}}, "Si_O_Si_bridges": 43, "oxygens_on_one_Si": 11, "O_O_bonds": 0}, "structure_from_the_learned_potentials": {"cell_angstrom": [10.5, 10.5, 28.0], "elements": "Si Si O O O Si O Si Si O O Si O O Si O O O O O O Si O O Si Si Si Si O O O Si O O O O Si O Si O O O O O Si O O O Si O O Si O Si O O Si O O O Si O Si O O O O O Si O Si O O O O Hf O Hf O Hf O O Hf O Hf Hf O O Hf O O O Hf O Hf O Hf O O O Hf O Hf O Hf Hf O Hf O O O O O O O O O O O O Hf O O O O Hf Hf O O Hf O O O Hf Hf Hf O Hf O O Hf O O O O O O O P P O O O Yb Yb O", "tags": "011011000100011110110110101111011001110111111100100100111010000011000100212111112222122221121212211111221112212111212121221212121222212221112211111111111111", "positions_angstrom": [[5.265, 9.789, 6.112], [7.569, 5.736, 9.161], [0.96, 6.305, 13.377], [4.364, 3.748, 6.516], [8.591, 5.058, 10.286], [1.351, 4.92, 12.498], [2.082, 4.79, 7.167], [4.171, 7.804, 8.125], [0.012, 1.104, 6.838], [3.488, 9.878, 11.8], [4.382, 6.175, 7.844], [0.307, 8.926, 5.847], [2.952, 1.602, 7.321], [9.557, 1.809, 13.074], [9.087, 8.848, 11.171], [5.013, 3.277, 12.913], [6.74, 5.701, 12.377], [5.263, 8.869, 7.489], [6.858, 2.85, 10.761], [9.837, 2.623, 10.658], [6.665, 4.502, 8.637], [3.766, 8.341, 11.259], [1.784, 2.926, 9.072], [0.81, 10.486, 5.95], [10.035, 1.282, 11.601], [8.231, 9.89, 6.084], [1.196, 7.857, 12.754], [6.567, 7.079, 11.591], [3.896, 1.005, 13.97], [1.07, 0.717, 11.653], [0.596, 0.721, 8.336], [3.921, 3.562, 11.737], [6.865, 6.821, 15.172], [3.448, 6.298, 5.476], [4.139, 8.991, 5.185], [7.716, 8.254, 11.809], [2.655, 0.671, 11.28], [4.611, 4.047, 10.368], [2.056, 1.378, 8.654], [2.398, 7.568, 11.69], [9.304, 8.299, 9.663], [9.134, 10.49, 11.175], [6.642, 6.793, 9.97], [6.521, 2.056, 14.217], [9.959, 4.194, 10.185], [3.171, 2.149, 11.589], [1.498, 8.148, 5.056], [10.365, 4.466, 8.643], [9.978, 1.46, 14.642], [6.758, 9.815, 5.425], [2.825, 8.132, 7.266], [5.915, 3.389, 9.586], [8.307, 6.558, 7.936], [2.994, 7.885, 5.659], [3.94, 8.161, 9.668], [2.816, 0.455, 9.686], [4.849, 2.268, 14.407], [8.932, 0.849, 6.475], [10.321, 8.273, 12.044], [9.318, 9.075, 5.158], [3.603, 5.219, 6.736], [0.397, 2.699, 6.728], [4.455, 2.186, 7.123], [5.073, 0.924, 6.286], [2.913, 4.732, 12.22], [0.54, 4.939, 11.123], [5.297, 2.321, 8.522], [10.45, 8.149, 7.265], [1.056, 3.74, 7.837], [5.116, 7.779, 11.939], [9.045, 8.014, 8.095], [8.076, 9.159, 7.517], [2.1, 5.704, 22.884], [2.06, 9.628, 19.343], [9.096, 5.703, 22.881], [0.701, 0.646, 18.85], [4.552, 5.728, 15.8], [3.838, 5.501, 18.819], [0.842, 7.327, 17.748], [7.615, 0.712, 18.789], [9.089, 2.894, 22.94], [2.094, 0.453, 22.89], [0.347, 1.745, 22.518], [0.351, 0.491, 20.935], [8.982, 3.282, 17.425], [9.102, 9.582, 21.421], [9.1, 0.454, 22.892], [0.346, 3.218, 21.132], [3.848, 6.993, 22.517], [9.344, 6.75, 15.787], [9.169, 9.841, 19.33], [5.597, 8.143, 22.944], [7.317, 5.931, 18.797], [5.593, 0.453, 22.877], [2.29, 8.691, 17.58], [7.355, 0.486, 20.934], [2.098, 4.331, 21.413], [5.648, 4.719, 19.27], [2.019, 4.9, 19.296], [2.17, 1.908, 18.659], [6.874, 0.597, 15.726], [7.608, 9.928, 17.325], [9.093, 4.328, 21.415], [7.334, 5.74, 20.934], [0.188, 5.798, 18.798], [4.005, 1.603, 17.829], [0.99, 0.935, 14.797], [5.591, 4.333, 21.417], [2.1, 2.895, 22.941], [9.001, 7.019, 18.852], [2.098, 8.145, 22.943], [0.536, 9.899, 17.241], [9.505, 1.828, 18.654], [5.042, 1.776, 16.078], [7.352, 8.464, 21.132], [8.952, 4.464, 19.205], [5.593, 5.701, 22.895], [6.302, 7.297, 17.865], [3.836, 0.484, 20.929], [9.854, 2.871, 15.558], [5.598, 9.575, 21.414], [5.59, 2.893, 22.941], [3.084, 0.128, 16.884], [3.849, 8.46, 21.124], [5.551, 0.81, 18.784], [3.843, 1.744, 22.51], [0.184, 4.91, 15.134], [3.845, 3.208, 21.116], [7.413, 2.076, 17.216], [7.347, 6.993, 22.519], [0.351, 8.464, 21.122], [0.352, 5.741, 20.93], [7.34, 3.213, 21.122], [2.624, 10.306, 14.872], [0.35, 6.997, 22.512], [2.099, 9.581, 21.415], [3.852, 5.737, 20.933], [5.213, 7.716, 16.201], [3.728, 3.486, 14.892], [3.3, 8.439, 15.792], [7.343, 1.747, 22.513], [9.103, 8.143, 22.944], [0.016, 4.646, 17.155], [8.811, 0.47, 15.154], [0.777, 3.866, 13.565], [7.726, 5.087, 16.842], [3.729, 3.967, 17.332], [2.13, 5.154, 15.729], [3.541, 4.605, 15.899], [8.035, 5.95, 15.516], [1.617, 8.918, 13.841], [8.51, 4.912, 14.471], [3.718, 7.29, 18.078], [7.144, 3.672, 12.648], [9.335, 8.635, 17.473], [5.83, 9.433, 15.456]]}, "structure_after_r2SCAN": {"cell_angstrom": [10.5, 10.5, 28.0], "elements": "Si Si O O O Si O Si Si O O Si O O Si O O O O O O Si O O Si Si Si Si O O O Si O O O O Si O Si O O O O O Si O O O Si O O Si O Si O O Si O O O Si O Si O O O O O Si O Si O O O O Hf O Hf O Hf O O Hf O Hf Hf O O Hf O O O Hf O Hf O Hf O O O Hf O Hf O Hf Hf O Hf O O O O O O O O O O O O Hf O O O O Hf Hf O O Hf O O O Hf Hf Hf O Hf O O Hf O O O O O O O P P O O O Yb Yb O", "tags": "011011000100011110110110101111011001110111111100100100111010000011000100212111112222122221121212211111221112212111212121221212121222212221112211111111111111", "positions_angstrom": [[5.265, 9.789, 6.112], [7.574, 5.736, 9.164], [1.06, 6.372, 13.416], [4.364, 3.748, 6.516], [8.591, 5.045, 10.288], [1.405, 4.994, 12.482], [2.082, 4.79, 7.167], [4.171, 7.804, 8.125], [0.012, 1.104, 6.838], [3.578, 9.952, 11.817], [4.382, 6.175, 7.844], [0.307, 8.926, 5.847], [2.952, 1.602, 7.321], [9.602, 1.914, 13.103], [9.176, 8.873, 11.184], [5.059, 3.317, 12.887], [6.82, 5.735, 12.415], [5.263, 8.869, 7.489], [6.864, 2.81, 10.73], [9.871, 2.651, 10.681], [6.665, 4.502, 8.637], [3.858, 8.403, 11.274], [1.787, 2.928, 9.074], [0.81, 10.486, 5.95], [10.079, 1.323, 11.641], [8.231, 9.89, 6.084], [1.304, 7.955, 12.81], [6.651, 7.115, 11.619], [3.889, 1.321, 14.124], [1.117, 0.771, 11.696], [0.596, 0.721, 8.336], [3.96, 3.596, 11.725], [6.661, 6.851, 15.272], [3.448, 6.298, 5.476], [4.139, 8.991, 5.185], [7.831, 8.247, 11.846], [2.693, 0.711, 11.285], [4.651, 4.08, 10.356], [2.056, 1.378, 8.654], [2.513, 7.63, 11.768], [9.322, 8.328, 9.663], [9.187, 10.522, 11.229], [6.682, 6.799, 10.002], [6.638, 2.274, 14.293], [9.981, 4.217, 10.194], [3.211, 2.19, 11.562], [1.498, 8.148, 5.056], [10.365, 4.466, 8.643], [10.044, 1.65, 14.688], [6.758, 9.815, 5.425], [2.825, 8.132, 7.266], [5.923, 3.384, 9.57], [8.307, 6.558, 7.936], [2.994, 7.885, 5.659], [3.97, 8.175, 9.677], [2.813, 0.461, 9.694], [4.983, 2.495, 14.508], [8.932, 0.849, 6.475], [10.453, 8.338, 12.029], [9.318, 9.075, 5.158], [3.603, 5.219, 6.736], [0.397, 2.699, 6.728], [4.455, 2.186, 7.123], [5.073, 0.924, 6.286], [2.957, 4.778, 12.188], [0.538, 5.001, 11.14], [5.297, 2.321, 8.522], [10.45, 8.149, 7.265], [1.056, 3.74, 7.837], [5.216, 7.855, 11.948], [9.045, 8.014, 8.095], [8.076, 9.159, 7.517], [2.233, 6.152, 22.96], [2.167, 10.008, 19.442], [9.229, 6.152, 22.957], [0.761, 0.98, 18.93], [4.369, 6.034, 16.589], [3.996, 5.935, 18.838], [1.01, 7.621, 17.802], [7.74, 1.112, 18.89], [9.222, 3.343, 23.016], [2.228, 0.902, 22.966], [0.48, 2.194, 22.594], [0.484, 0.94, 21.011], [9.064, 3.652, 17.485], [9.235, 10.031, 21.497], [9.234, 0.904, 22.968], [0.479, 3.667, 21.208], [3.981, 7.442, 22.593], [8.989, 7.481, 16.072], [9.298, 10.273, 19.437], [5.73, 8.592, 23.02], [7.49, 6.324, 18.913], [5.726, 0.902, 22.953], [2.408, 9.029, 17.717], [7.489, 0.935, 21.01], [2.232, 4.78, 21.489], [5.772, 5.183, 19.362], [2.18, 5.321, 19.332], [2.256, 2.178, 18.73], [6.971, 0.872, 15.876], [7.732, 10.306, 17.464], [9.226, 4.778, 21.491], [7.467, 6.188, 21.01], [0.332, 6.13, 18.849], [4.08, 1.814, 17.943], [1.045, 1.104, 14.824], [5.724, 4.782, 21.493], [2.233, 3.344, 23.017], [9.189, 7.376, 19.007], [2.231, 8.594, 23.019], [0.647, 10.222, 17.348], [9.624, 2.229, 18.705], [5.144, 1.958, 16.173], [7.485, 8.913, 21.208], [9.084, 4.83, 19.275], [5.726, 6.15, 22.971], [6.522, 7.701, 17.959], [3.969, 0.933, 21.005], [9.959, 3.089, 15.599], [5.732, 10.024, 21.49], [5.723, 3.342, 23.017], [3.16, 0.395, 16.908], [3.982, 8.909, 21.2], [5.687, 1.075, 18.874], [3.976, 2.193, 22.586], [0.332, 4.959, 15.117], [3.978, 3.656, 21.192], [7.513, 2.436, 17.294], [7.48, 7.442, 22.595], [0.484, 8.913, 21.198], [0.485, 6.19, 21.006], [7.473, 3.662, 21.198], [2.68, 10.496, 14.935], [0.484, 7.446, 22.588], [2.232, 10.03, 21.491], [3.985, 6.186, 21.009], [5.302, 8.037, 16.382], [4.416, 4.027, 15.035], [3.39, 8.678, 15.908], [7.476, 2.196, 22.589], [9.236, 8.592, 23.02], [0.035, 5.057, 17.13], [8.876, 0.708, 15.252], [0.855, 3.911, 13.542], [7.799, 5.417, 16.996], [3.836, 3.945, 17.513], [2.275, 4.989, 15.771], [3.709, 4.712, 16.177], [8.031, 6.357, 15.707], [1.718, 9.034, 13.893], [8.787, 5.426, 14.716], [3.928, 7.835, 18.364], [7.166, 3.688, 12.568], [9.422, 8.99, 17.603], [5.962, 9.688, 15.609]]}, "run_times": ["melt and quench of 2 cells with the learned potential PET-MAD, 64 runs (156 atoms): 1,892 to 5,159 s each on 4 vCPUs (AMD EPYC, Intel Xeon).", "r²SCAN relaxation in VASP, 128 runs (156 atoms): 728 to 9,802 s each on 16 vCPUs (AMD EPYC, Intel Xeon).", "HSE06 single point in VASP, 4 runs (156 atoms): 1,035 to 1,265 s each on 16 vCPUs (AMD EPYC, Intel Xeon)."]}